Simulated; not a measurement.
{"formula": "ErNiSi2", "space_group": "Cmcm", "property": "relaxed structure and formation energy", "method": {"name": "r²SCAN", "program": "our DFT code", "known_error": "On compounds of trivalent lanthanides with 4f in the core in our tests, it missed measured volumes by 1.5% and five formation enthalpies by 0.1 eV per atom on average. Its competing phases and elements may have used one too. Put on one zero, their energies agreed within 0.13 meV per atom in nine of ten, but about one magnetic run in fifty ended in another state."}, "notes": ["A learned potential took the relaxation's first steps, and DFT finished it. No distortion of lower symmetry was looked for, except any that an order of spins or orbitals brings, so the crystal may be unstable against one.", "The hull is built from a list of measured and predicted phases of these elements, in the same method. Most of those were relaxed by a learned potential and then loosely by DFT, which in a few left the potential's cell as it was.", "The states at the Fermi level are averaged over about 0.1 eV.", "A label such as Si1 counts that element's sites, in the structure's order.", "Er is calculated as trivalent, with its 4f electrons held in the core, so their moment and levels are left out. Its PAW file is pslibrary's, regenerated with an added f projector that was set by agreement with VASP."], "values": {"formation_energy_eV_per_atom": -0.867, "energy_above_hull_meV_per_atom": 0, "band_gap_eV": 0.0, "states_at_fermi_level_per_eV_per_atom": 0.33, "unenhanced_sommerfeld_coefficient_mJ_per_K2_per_mol_of_atoms": 0.77, "density_g_per_cm3": 7.43, "volume_Å3_per_atom": 15.76, "magnetic_order_without_4f_moments": "none", "dimensions_of_bonding": 3, "is_polar": false, "nearest_neighbours_Å": {"Ni–Si": 2.24, "Er–Si": 2.98}, "neighbours": {"Er": "10 Si at 2.98 to 3.09 Å and 4 Ni at 3.00 Å", "Ni": "5 Si (1 at 2.24, 2 at 2.30 and 2 at 2.31 Å) and 4 Er at 3.00 Å", "Si1": "1 Ni at 2.24 Å, 2 Si at 2.36 Å and 6 Er (4 at 2.98 and 2 at 3.09 Å)", "Si2": "4 Ni (2 at 2.30 and 2 at 2.31 Å), 4 Si at 2.77 Å and 4 Er (2 at 3.06 and 2 at 3.07 Å)"}, "shortest_distances_of_other_pairs_Å": {"Ni–Ni": 3.67, "Er–Er": 3.92}, "lowest_mixture_of_other_formulas": [{"formula": "Er2Ni3Si5", "space_group": "Ibam", "share_of_atoms": 0.625, "formation_energy_eV_per_atom": -0.808, "structure_is_from": "the Materials Project"}, {"formula": "Er2NiSi3", "space_group": "Fmmm", "share_of_atoms": 0.375, "formation_energy_eV_per_atom": -0.892, "structure_is_from": "Alexandria"}], "energy_above_that_mixture_meV_per_atom": -28}, "measured": ["Measured at 295 K: a = 3.942 Å, b = 16.502 Å and c = 3.932 Å (Kończyk et al., Acta Crystallographica E, 2005; COD 2207923). The relaxed volume is 1.4% smaller. In the measured cell, the relaxed fractional coordinates put every atom within 0.01 Å of its measured place.", "The measured magnetic order of its Er atoms is antiferromagnetic, by magnetic measurements, on a polycrystal, at low temperature (Zhang et al., AIP Advances, 2018). The calculation holds the 4f electrons of Er in the core, and so leaves out their moments.", "The measured Néel temperature of its Er atoms is 3 K, by magnetic measurements, on a polycrystal (Zhang et al., AIP Advances, 2018). The calculation holds the 4f electrons of Er in the core, and so leaves out their moments.", "A real order can be non-collinear, or repeat over a longer distance than any of the few arrangements that are calculated.", "Measured: volume 15.99 Å³/atom (295 K, diffraction)."], "structure": {"cell": {"a": 3.924, "b": 16.383, "c": 3.922}, "sites": [["Er", "4c", 0, 0.1061, 0.25], ["Ni", "4c", 0, 0.3235, 0.25], ["Si", "4c", 0, 0.46, 0.25], ["Si", "4c", 0, 0.7496, 0.25]], "relaxed_in": "r²SCAN", "before_relaxation": {"source": "a measured one from the Crystallography Open Database", "space_group": "Cmcm", "cell": {"a": 3.942, "b": 16.502, "c": 3.932}, "sites": [["Er", "4c", 0, 0.1055, 0.25], ["Ni", "4c", 0, 0.3239, 0.25], ["Si", "4c", 0, 0.4606, 0.25], ["Si", "4c", 0, 0.7497, 0.25]]}}, "notes_on_the_results": {"notes": ["The formation energy is relative to hcp Er (with weak ferromagnetic 5d moments in r²SCAN; another order or stacking of that metal may lie slightly lower), ferromagnetic fcc Ni and diamond Si.", "Learned potentials relaxed some other structures of this formula and put them higher, and DFT didn't calculate them. The nearest is in space group Immm, and is estimated to lie about 70 meV per atom higher.", "The relaxed crystal is itself among the listed phases, one from the Materials Project, and the Materials Project or the COD lists a sample in its space group.", "Formation energies here have false steps from one lanthanide to the next. The energy above the hull mostly cancels these steps. These calculations overstate the lanthanides' contraction. In our r²SCAN tests against measured cells, insulators' volumes were typically 2% too large with Pr or Nd and 1 to 2% too small with Dy to Tm, against 0.5% too large with Y, La or Lu.", "No lower state came from starting with parallel or opposed spins."]}, "run_times": {"relaxation_and_ground_state": ["Our DFT code, r²SCAN single point, 10 runs (8 atoms): from 8 s (384 k-points, light settings) to 16 s (720 k-points) on 4 vCPUs (AMD EPYC), summing to 1.9 min.", "Our DFT code, r²SCAN single point, 4 runs (16 atoms, spin-polarised, light settings): from 11 s (160 k-points) to 20 s (192 k-points) on 16 vCPUs (AMD EPYC), summing to 56 s.", "Our DFT code, r²SCAN relaxation, 2 runs (8 atoms, 5 steps): 9 s (320 k-points) and 10 s (720 k-points) on 16 vCPUs (AMD EPYC).", "Our DFT code, r²SCAN single point with band energies (8 atoms, 360 k-points, bands at 292 k-points): 9 s on 16 vCPUs (AMD EPYC).", "Together these used 30 vCPU-minutes."]}}